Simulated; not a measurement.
{"formula": "Ni3Ir13", "space_group": "Amm2", "property": "magnetic ground state among collinear orders", "method": {"name": "r²SCAN", "program": "dft", "known_error": "On metals of V to Ni other than oxides and halides in our tests, it told rightly whether a magnet has a net moment or is an antiferromagnet in 82 of 96, made strong magnets' net moments 14% too large on average, and gave moments to 13 of 22 that have no magnetic order. Its competing phases and elements may have used any of our builds. Put on one zero, their energies agreed within 0.13 meV per atom in nine of ten, but about one magnetic run in fifty ended in another state."}, "notes": ["The moments are spins alone, and a site's is that within a sphere whose radius is about 0.4 of its atom's shortest bond.", "A label such as Ni1 counts that element's sites, in the structure's order.", "The values with spin–orbit coupling rest on a further run, with no atom moved and the spins started along c. All the others leave it out.", "Plain r²SCAN's moments in the antiferromagnetic metals that we tested were about right where the measured ones are large, but 1 to 2 μB too high where those are about 2 μB or less. Plain r²SCAN also gives moments, small or large, to many metals that have no magnetic order."], "caution": "Some of these results are doubtful; see the notes after them.", "structure": {"cell": {"a": 5.424, "b": 8.639, "c": 9.353}, "sites": [["Ni", "2a", 0, 0, 0], ["Ni", "4c", 0.2495, 0, 0.2487], ["Ir", "2a", 0, 0, 0.4986], ["Ir", "2b", 0.5, 0, 0.4992], ["Ir", "2b", 0.5, 0, 0.9976], ["Ir", "4c", 0.2501, 0, 0.7494], ["Ir", "4d", 0, 0.247, 0.3311], ["Ir", "4e", 0.5, 0.2463, 0.3314], ["Ir", "8f", 0.2479, 0.2461, 0.0828]], "relaxed_in": "r²SCAN", "starting_structure": "a calculated one from the Alexandria database"}, "values": {"magnetic_order": "antiferromagnetic", "kind_of_order_is_decided_in_this_method": true, "net_moment_μB_per_formula_unit": 0.0, "site_moments_μB": {"Ni1": [0.83, -0.83], "Ni2": [0.69, -0.69], "Ir1": [0.1, -0.1], "Ir2": [0.12, -0.12], "Ir3": [0.26, -0.26], "Ir4": [0.04, -0.04], "Ir5": [0.22, -0.22, 0.05, -0.05], "Ir6": [0.15, -0.15, 0.1, -0.1], "Ir7": [0.16, -0.16]}, "with_spin_orbit": {"sizes_of_spin_moments_μB": {"Ni": {"from": 0.63, "to": 0.78}, "Ir": {"from": 0.04, "to": 0.24}}}, "without_it_on_the_same_k_points": {"sizes_of_spin_moments_μB": {"Ni": {"from": 0.68, "to": 0.84}, "Ir": {"from": 0.04, "to": 0.26}}}, "list_of_orders": [{"order": "the ground state's order (spins opposed in none of the Ni1–Ni2 pairs at 2.69 Å, none of the Ni2–Ni2 pairs at 2.71 Å and half of the Ni1–Ni2 pairs at 5.10 Å)", "energy_meV_per_magnetic_atom": -7.7}, {"order": "parallel spins", "energy_meV_per_magnetic_atom": 0}, {"order": "spins opposed in all of the Ni1–Ni2 pairs at 2.69 Å, none of the Ni2–Ni2 pairs at 2.71 Å and none of the Ni1–Ni2 pairs at 5.10 Å (0.5 to 0.8 μB on Ni)", "energy_meV_per_magnetic_atom": 0.3}]}, "ground_state": {"method": "r²SCAN", "program": "dft", "energy_above_hull_meV_per_atom": 80}, "notes_on_the_results": {"notes": ["By their coarse meshes of k-points, the list's energies can be several meV off.", "Spins are parallel out to 4.69 Å, and opposed in half of the Ni1–Ni2 pairs at 5.10 Å and in none of the Ni1–Ni1 pairs at 5.42 Å. The spins form (011) layers 1.6 to 4.8 Å apart, two up and two down.", "This is the lowest state found from 15 collinear starts. The list's distances and energies, per Ni, are from rougher runs with fewer k-points, on the structure relaxed from parallel spins. With the two compared states relaxed and with the full k-points, this state lies 8.4 meV per Ni below parallel spins. The list leaves out further states, from +0.5 up."]}}